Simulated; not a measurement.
{"material": "amorphous Sb₂₄As₁₇Se₅₁Te₈", "nominal_atomic_percent": {"As": 17.0, "Sb": 24.0, "Se": 51.0, "Te": 8.0}, "how_its_cells_were_made": "A learned potential (a NEP) cooled 6 melts of about 100 atoms (starting temperature 1200 K) at 0.7 K/ps, under 0.3 GPa, and another, PET-MAD, annealed them. VASP, in r²SCAN+rVV10 without spin, then relaxed each glass's atoms and volume at 0 K. The melts were cooled under a load, which was chosen to bring six trial glasses near their measured densities. So fast a quench leaves more disorder than a real glass has, and the composition may really crystallise or unmix.", "cell": "Number 6 of 6. One cell's values scatter about the glass's.", "atoms_in_the_cell": {"As": 17, "Sb": 25, "Se": 52, "Te": 8}, "structure": {"method": "A learned potential's quench, last relaxed in r²SCAN+rVV10 by our DFT code.", "cubic_cell_side_angstrom": 14.609, "positions_angstrom": {"As": [[10.01, 1.12, 5.9], [7.39, 5.95, 4.71], [2.05, 6.72, 6.81], [5.45, 14.15, 2.29], [9.09, 4.2, 7.5], [4.08, 12.03, 7.16], [9.43, 0.1, 8.14], [11.6, 4.15, 7.9], [12.36, 9.29, 11.34], [7.78, 3.42, 9.51], [6.83, 12.12, 3.0], [7.41, 4.09, 13.96], [5.85, 5.11, 11.62], [14.26, 1.91, 8.48], [8.19, 2.81, 5.66], [4.77, 12.05, 14.56], [14.6, 5.21, 6.55]], "Sb": [[13.63, 9.18, 4.63], [0.66, 0.82, 13.18], [14.23, 7.78, 12.67], [0.21, 7.01, 2.38], [3.87, 2.48, 12.1], [2.28, 13.23, 10.02], [4.61, 4.17, 5.98], [2.98, 10.23, 2.69], [7.51, 10.11, 12.6], [12.48, 12.86, 11.55], [9.53, 0.1, 2.22], [1.75, 9.18, 9.75], [7.57, 13.87, 13.46], [13.17, 11.88, 2.07], [7.46, 10.71, 8.83], [6.15, 14.27, 9.76], [12.21, 4.6, 0.68], [11.31, 8.44, 0.6], [12.86, 0.81, 1.25], [10.22, 2.36, 12.74], [10.66, 11.41, 6.51], [1.48, 1.94, 4.95], [12.22, 7.87, 8.54], [2.38, 5.51, 13.5], [5.18, 0.59, 4.78]], "Se": [[7.74, 13.11, 7.39], [14.03, 0.96, 6.31], [0.32, 4.89, 0.88], [14.32, 12.99, 13.35], [3.18, 0.1, 12.99], [7.12, 0.98, 1.35], [1.41, 8.94, 6.3], [1.8, 9.26, 12.33], [8.77, 12.29, 1.57], [3.77, 0.59, 9.17], [5.82, 10.48, 1.51], [2.84, 14.19, 4.82], [8.23, 12.25, 11.25], [11.3, 5.62, 9.73], [12.68, 13.99, 3.49], [4.36, 6.95, 11.95], [2.46, 3.12, 7.08], [4.94, 10.56, 12.66], [2.75, 7.88, 1.66], [11.51, 10.34, 3.27], [1.75, 12.24, 7.64], [9.44, 3.39, 0.48], [1.58, 3.81, 11.71], [12.68, 2.72, 13.13], [0.13, 4.68, 4.3], [13.95, 8.96, 0.46], [11.48, 13.42, 7.92], [13.62, 10.97, 10.12], [8.76, 14.11, 4.65], [4.55, 2.91, 3.72], [14.56, 0.01, 10.01], [13.11, 10.5, 6.83], [12.69, 6.73, 6.21], [9.93, 9.94, 8.54], [0.81, 1.05, 1.18], [2.48, 11.74, 0.61], [6.91, 9.84, 6.4], [14.56, 7.23, 9.59], [3.85, 3.59, 14.54], [3.46, 6.25, 4.93], [4.72, 11.47, 9.46], [11.87, 2.06, 9.12], [6.09, 5.15, 9.24], [12.18, 2.81, 2.71], [11.34, 10.81, 12.89], [7.33, 8.61, 10.54], [0.57, 11.23, 3.68], [6.69, 1.79, 8.16], [11.43, 6.74, 13.25], [10.12, 14.46, 13.59], [8.13, 7.21, 1.14], [6.75, 1.2, 11.95]], "Te": [[8.54, 6.69, 6.99], [11.69, 6.63, 2.73], [3.34, 6.78, 9.4], [4.33, 9.52, 6.25], [9.31, 4.36, 3.86], [7.86, 8.22, 3.46], [6.02, 5.62, 0.93], [8.27, 6.0, 12.31]]}}, "density": {"method": "The volume that VASP's r²SCAN+rVV10 gave after the learned potential's quench.", "known_error": "It was about 4% under the measured density in 32 chalcogenide glasses and films.", "g_per_cm3": 5.03}, "thermal_conductivity": {"method": "Calculated by the harmonic theory of Allen and Feldman, in r²SCAN+rVV10 without spin, by our plane-wave PAW DFT code. That relaxed the cell's atoms again at its volume, to 0.003 eV/Å, and found its force constants by perturbation theory, at 300 eV and Γ. They were interpolated to 4×4×4 wavevectors. The long-ranged forces of the Born charges are left out in this cell, where the filled and empty levels at that k-point, which may be a defect's, lie within 0.5 eV, and the levels there are smeared by 0.05 eV. A mode's diffusivity sums its couplings to the others by the heat flux, and we gave that sum's delta function a Gaussian's standard deviation of 0.33 meV, which is four spacings of the lower half of the modes. The modes have Bose–Einstein statistics, and the structure is frozen at every temperature. Anharmonicity, the long free paths of sound waves, any electrons' heat and a film's interfaces are left out.", "known_error": "It usually reads low, and it failed its check on changes. For about 35 chalcogenide glasses and films at room temperature, it gave a median of about 0.75 of the measured value, and 0.6 to 1.15 for eight in ten. Most bulk selenides read about 0.7, as did Ge₂Sb₂Te₅, the best-measured film, while one laboratory's films and two Te-rich glasses mostly read high. It followed the changes among bulk Ge–Ga–Se glasses, but among like tellurides it did worse than assuming none. Other temperatures are unchecked, and many such glasses soften or crystallise below 600 K.", "cautions": ["Some of these results are doubtful; see the notes after them."], "at_300_k_w_per_m_k": 0.161, "along_x_y_and_z_at_300_k_w_per_m_k": [0.156, 0.164, 0.163], "by_temperature_w_per_m_k": {"100 K": 0.147, "150 K": 0.155, "200 K": 0.159, "250 K": 0.16, "300 K": 0.161, "400 K": 0.162, "500 K": 0.162, "600 K": 0.163}, "notes_on_the_results": {"cautions": ["In this cell, some interpolated modes away from Γ are imaginary, and are left out."]}}, "run_times": ["r²SCAN+rVV10 relaxation, perturbation theory and Allen–Feldman sums in our DFT code (102 atoms): 1,143 s on 16 vCPUs (AMD EPYC)."]}